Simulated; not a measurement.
{"formula": "EuBS3O12", "space_group": "C2/c", "property": "orbital make-up of the electronic states", "method": {"name": "r²SCAN, with Löwdin's projections of the states", "program": "our DFT code", "known_error": "In our tests on 61 crystals, our DFT code and VASP agreed within 0.05 eV on a centre and 1 point on a share nine times in ten, but another choice of orbitals often changes a share by 10 to 60% of itself, and typically moves a centre by 0.1 eV, or by 0.3 for an early metal's d and 0.7 for a metal's p."}, "notes": ["Our DFT code projects the states on free atoms' orbitals, made orthogonal by Löwdin's method, and our own script averages over energy, so counts and shares are approximate.", "A shell's centre is the mean energy of the middle 80% of its filled states, over all its element's atoms, and its marks are the means around their 10% and 90% points. Its count includes its share of the bonds, so a formally empty shell has one too.", "Energies are from the valence-band top, and states are counted down to −12 eV. A shell may have gaps between its marks, so its centre is a mean and needn't be a level. Weight in a distant band can pull a mark far out, and the centre too.", "The shares of the highest filled and the lowest empty state are means over any states that are degenerate with them. Those within 0.3 eV can differ, since a flatter band nearby can outweigh that state.", "The rest of the states lies in shells that aren't named, such as most elements' outer s, or in no orbital, as between the atoms. Most metals' empty p shells aren't projected on, so their neighbours' counts and shares take in part of that weight.", "The d shell of Eu is wide enough to take in part of the neighbours' states, so its weight in the filled states can be too high.", "These states are calculated without spin–orbit coupling, which would split Eu 4f.", "The remaining notes are on the crystal's structure and ground state.", "r²SCAN puts Eu's filled 4f levels too high, which narrows the gap of a compound of divalent Eu or closes it, and its volume can be 5% too small. It also binds trivalent Eu too weakly, by about 0.6 eV for each Eu atom beyond its usual error, in our test against measurement.", "Beside the open 4f shell of trivalent Ce, Eu or Yb, the gap in r²SCAN usually opens at the 4f levels, and was 4 to 8 times too narrow in our tests on five oxides.", "r²SCAN can choose the wrong magnetic order, or give one to a crystal that really has none."], "caution": "Some of these results are doubtful; see the notes after them.", "values": {"filled_shells": {"Eu 5d": {"electrons_per_atom": 1.1, "centre_eV": -4.64, "lower_mark_eV": -8.0, "upper_mark_eV": -1.3}, "Eu 4f": {"electrons_per_atom": 6.2, "centre_eV": -1.08, "lower_mark_eV": -1.8, "upper_mark_eV": -0.5}, "B 2p": {"electrons_per_atom": 1.1, "centre_eV": -7.87, "lower_mark_eV": -10.4, "upper_mark_eV": -3.5}, "S 3p": {"electrons_per_atom": 1.3, "centre_eV": -6.47, "lower_mark_eV": -9.5, "upper_mark_eV": -3.3}, "O 2p": {"electrons_per_atom": 4.8, "centre_eV": -3.12, "lower_mark_eV": -7.6, "upper_mark_eV": -0.5}}, "shares_within_0.3_eV_of_the_valence_band_top_percent": {"O 2p": 92, "Eu 4f": 6, "the rest": 1}, "shares_within_0.3_eV_of_the_conduction_band_bottom_percent": {"Eu 4f": 86, "O 2p": 13, "the rest": 1}, "shares_of_the_highest_filled_state_percent": {"O 2p": 96, "Eu 4f": 3, "the rest": 1}, "shares_of_the_lowest_empty_state_percent": {"Eu 4f": 94, "O 2p": 4, "the rest": 1}, "other_spins_edge_below_the_valence_band_top_eV": 0.08, "other_spins_edge_above_the_conduction_band_bottom_eV": 3.97, "top_and_bottom_have_opposite_spins": false}, "structure": {"cell": {"a": 13.626, "b": 11.512, "c": 11.149, "beta": 93.5}, "sites": [["Eu", "8f", 0.1871, 0.0493, 0.1559], ["B", "8f", -0.0006, 0.3302, 0.9716], ["S", "8f", 0.0775, 0.1506, 0.4194], ["S", "8f", 0.1275, 0.4862, 0.0769], ["S", "8f", 0.1375, 0.2017, 0.8623], ["O", "8f", 0.0213, 0.1208, 0.1261], ["O", "8f", 0.0338, 0.2489, 0.8836], ["O", "8f", 0.0417, 0.4316, 0.5961], ["O", "8f", 0.0776, 0.2778, 0.4624], ["O", "8f", 0.0795, 0.3673, 0.0604], ["O", "8f", 0.111, 0.0795, 0.5215], ["O", "8f", 0.1202, 0.1089, 0.7753], ["O", "8f", 0.1493, 0.1512, 0.328], ["O", "8f", 0.1766, 0.4821, 0.4708], ["O", "8f", 0.1812, 0.16, 0.9769], ["O", "8f", 0.186, 0.4796, 0.1881], ["O", "8f", 0.1938, 0.2973, 0.8152]], "relaxed_in": "r²SCAN", "starting_structure": "a measured one from the Crystallography Open Database"}, "ground_state": {"method": "r²SCAN", "program": "our DFT code", "energy_above_hull_meV_per_atom": 0, "magnetic_order": "ferromagnetic", "kind_of_order_is_decided_in_this_method": false}, "notes_on_the_results": {"notes": ["What a shell has below the lowest energy that is counted, as in the 2s bands of N, O and F, is left out, so its count can be short. That limit may run through a band here, so the marks and centres of B 2p may depend on it.", "The remaining notes are on the crystal's structure and ground state.", "Its Eu has a moment of about 6 μB, which marks it as trivalent, or nearly so. The real trivalent ion has no moment in its ground state, since its orbital moment, which is left out here, cancels its spin. r²SCAN also puts its one empty majority-spin 4f level at or just above the Fermi level, which closes any real gap or makes it far too narrow.", "The magnetic order is undecided, since the lowest states are too close to rank with confidence."]}, "run_times": {"this_property": ["Our DFT code, r²SCAN single point with density of states (68 atoms, 48 k-points, 245-point k-mesh for the density of states, spin-polarised): 30 min on 16 vCPUs (AMD EPYC)."]}}